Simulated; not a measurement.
{"formula": "PdGeS", "space_group": "Pca2_1", "property": "Seebeck coefficient against doping and temperature", "of": {"carriers": "holes"}, "method": {"name": "Boltzmann equation at a constant relaxation time, on HSE06's bands with spin–orbit coupling, as our own script fitted them to its levels and r²SCAN's", "program": "The DFT code and BoltzTraP2 26.3.1", "known_error": "In our tests on 16 doped crystals with gaps under 1 eV in r²SCAN, it missed 66 measured coefficients by 20 μV/K in the median, and nine in ten by under 70."}, "notes": ["BoltzTraP2 interpolated the bands from 539 k-points that symmetry leaves distinct, and misses further points near the edges by about 2 meV.", "The undoped values hang on the gap, and the coefficient above all on the assumption that electrons and holes have the same relaxation time. At 300 K they hold only for a perfect crystal, since a real one's defects can outnumber so few carriers.", "Each mass is that of one parabolic band with as many holes and the same conductivity or Seebeck coefficient. Those are of the holes alone, and count the undoped crystal's own among them.", "The values without an axis are for grains of all orientations side by side.", "While one sign of carrier conducts, the coefficient depends on how the relaxation time changes with energy, and not on its length. The second set of values has scattering in proportion to the density of states, which in doped crystals missed measurements by more, nearly always falling short, and sometimes had the wrong sign.", "Doping only moves the Fermi level in the static crystal's bands, which is crude at 10²¹ per cm³. Phonon drag and polarons are left out, and whether the crystal can be so doped or so heated isn't calculated."], "caution": "Some of these results are doubtful; see the notes after them.", "structure": {"cell": {"a": 5.909, "b": 5.969, "c": 5.872}, "sites": [["Pd", "4a", 0.0041, 0.2496, 0], ["Ge", "4a", 0.1089, 0.367, 0.3905], ["S", "4a", 0.1153, 0.8616, 0.1113]], "relaxed_in": "r²SCAN", "starting_structure": "a calculated one, made by putting other elements into a structure from the Materials Project or the Crystallography Open Database and relaxing it with the learned potential PET-OMat"}, "values": {"net_doping_per_cm3": [1e+18, 1e+19, 1e+20, 1e+21], "seebeck_coefficient_microvolt_per_K": {"300 K": [502, 305, 127, 61], "600 K": [244, 400, 221, 104], "900 K": [-108, 189, 285, 138]}, "seebeck_coefficient_with_scattering_by_density_of_states_microvolt_per_K": {"300 K": [448, 255, 87, -18], "600 K": [-160, 311, 148, 8], "900 K": [-255, -121, 180, 43]}, "seebeck_coefficient_by_axis_microvolt_per_K": {"a": {"300 K": [498, 302, 125, 44], "600 K": [230, 389, 208, 88], "900 K": [-127, 164, 270, 130]}, "b": {"300 K": [502, 307, 130, 65], "600 K": [360, 408, 227, 107], "900 K": [10, 282, 291, 136]}, "c": {"300 K": [505, 308, 126, 73], "600 K": [98, 401, 228, 116], "900 K": [-204, 88, 294, 150]}}, "conductivity_over_relaxation_time_1e18_per_ohm_m_s": {"300 K": [0.068, 0.67, 6.2, 44], "600 K": [0.096, 0.58, 5.5, 40], "900 K": [0.76, 0.8, 4.6, 36]}, "conductivity_over_relaxation_time_by_axis_1e18_per_ohm_m_s": {"a": {"300 K": [0.074, 0.74, 6.7, 39], "600 K": [0.1, 0.61, 5.6, 35], "900 K": [0.79, 0.8, 4.5, 32]}, "b": {"300 K": [0.085, 0.84, 7.9, 60], "600 K": [0.11, 0.74, 7.1, 56], "900 K": [0.73, 0.93, 6.1, 50]}, "c": {"300 K": [0.044, 0.44, 4.1, 32], "600 K": [0.077, 0.39, 3.7, 30], "900 K": [0.76, 0.66, 3.3, 27]}}, "undoped_seebeck_coefficient_microvolt_per_K": {"300 K": -343, "600 K": -198, "900 K": -143}, "undoped_seebeck_coefficient_with_scattering_by_density_of_states_microvolt_per_K": {"300 K": -709, "600 K": -378, "900 K": -261}, "undoped_seebeck_coefficient_by_axis_microvolt_per_K": {"a": {"300 K": -332, "600 K": -207, "900 K": -159}, "b": {"300 K": -116, "600 K": -57, "900 K": -31}, "c": {"300 K": -553, "600 K": -315, "900 K": -229}}, "undoped_conductivity_over_relaxation_time_1e18_per_ohm_m_s": {"300 K": 0.00037, "600 K": 0.095, "900 K": 0.79}, "undoped_conductivity_over_relaxation_time_by_axis_1e18_per_ohm_m_s": {"a": {"300 K": 0.0004, "600 K": 0.1, "900 K": 0.82}, "b": {"300 K": 0.00034, "600 K": 0.087, "900 K": 0.74}, "c": {"300 K": 0.00038, "600 K": 0.097, "900 K": 0.8}}, "undoped_carriers_of_each_sign_per_cm3": {"300 K": 1600000000000000.0, "600 K": 4.7e+17, "900 K": 4.8e+18}, "fermi_level_below_the_valence_band_top_eV": {"300 K": [-0.09, -0.02, 0.06, 0.25], "600 K": [-0.22, -0.11, 0.02, 0.22], "900 K": [-0.28, -0.22, -0.05, 0.19]}, "conductivity_mass_in_electron_masses": {"300 K": [0.42, 0.42, 0.45, 0.65], "600 K": [0.49, 0.49, 0.52, 0.7], "900 K": [0.59, 0.59, 0.61, 0.77]}, "seebeck_mass_in_electron_masses": {"300 K": [1.1, 1.1, 1.1, 2.1], "600 K": [1.2, 1.2, 1.2, 1.9], "900 K": [1.4, 1.4, 1.5, 1.8]}, "highest_power_factor_over_relaxation_time_1e10_W_per_m_K2_s": {"300 K": 16, "600 K": 43, "900 K": 69}, "doping_at_that_power_factor_per_cm3": {"300 K": 1e+21, "600 K": 1e+21, "900 K": 1e+21}, "seebeck_coefficient_at_that_power_factor_microvolt_per_K": {"300 K": 61, "600 K": 104, "900 K": 138}, "with_a_coefficient_of_at_least_100_microvolt_per_K": {"highest_power_factor_over_relaxation_time_1e10_W_per_m_K2_s": {"300 K": 10}, "doping_at_that_power_factor_per_cm3": {"300 K": 7e+19}, "seebeck_coefficient_at_that_power_factor_microvolt_per_K": {"300 K": 148}}, "gap_of_these_bands_eV": 0.46}, "ground_state": {"method": "r²SCAN", "program": "dft", "energy_above_hull_meV_per_atom": 0, "magnetic_order": "none"}, "notes_on_the_results": {"notes": ["The bands are r²SCAN's, corrected by a fit to HSE06's own levels at 38 k-points. Near the edges the fit misses a point that is left out of it by about 6 meV, on average.", "The bands have a gap of 0.46 eV, against a gap of 0.27 eV in r²SCAN with spin–orbit coupling. HSE06 was made self-consistent on a thin k-mesh, which can widen a narrow gap by about 0.05 eV.", "Within 0.3 eV of their top, the valence bands have maxima at a point near k = (0.42, 0.38, 0) (4 valleys), at the zone-boundary point k = (0.5, 0.5, 0) (one valley, 0.07 eV lower), at a point near k = (0, 0.4, 0.28) (4 valleys, in one spin–orbit branch, 0.21 eV lower), at a point near k = (0, 0.4, 0.28) (4 valleys, in one spin–orbit branch, 0.23 eV lower) and further off at other points. Here k is in the reciprocal axes of the conventional cell. Valleys with a barrier of under 15 meV between them count as one. Where the coupling parts the spins, a valley that is named for a point may lie beside it.", "The undoped crystal's own electrons and holes change the coefficient by 10 μV/K or more up to 10¹⁸ per cm³ at 600 K and up to 10¹⁹ at 900 K, and the second set's often at heavier doping and lower temperature too. Those values, of which some even have their sign reversed, hang on the gap, and on giving electrons and holes the same relaxation time.", "The highest power factor is sought among the dopings of 10¹⁷ to 10²¹ per cm³ that give the coefficient the carriers' own sign, and leave the Fermi level within 0.5 eV of the gap. At 300, 600 and 900 K it is still rising at one of those limits. At 300 K its coefficient is under 100 μV/K in size, so the carriers' own conduction of heat would leave a poor thermoelectric.", "The remaining notes are on the crystal's structure and ground state.", "In r²SCAN, a gap as narrow as this crystal's is often half the real one, or less."]}, "run_times": {"this_property": ["r²SCAN+SOC single point with band energies, 13 runs (12 atoms, 96 k-points): from 16 s (bands at 3 k-points) to 64 s (bands at 82 k-points) on 16 vCPUs (AMD EPYC), summing to 7.5 min.", "Gaussian-process model of a hybrid's correction to the bands, 3 runs: 4 s each on 4 vCPUs, summing to 12 s.", "HSE06+SOC single point with band energies, 3 runs (12 atoms, 3×3×3 k-mesh, light settings): from 2.2 min (bands at 9 k-points) to 3.8 min (bands at 12 k-points) on 16 vCPUs (AMD EPYC), summing to 8.6 min.", "BoltzTraP2, band interpolation and Boltzmann transport (12 atoms, 20 bands, 539 irreducible k-points): 21 s on 4 vCPUs (Intel Xeon).", "BoltzTraP2, band interpolation and search for valleys (12 atoms, 20 bands, 539 irreducible k-points): 16 s on 4 vCPUs (Intel Xeon).", "Together these used 4.4 vCPU-hours."]}}